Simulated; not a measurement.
{"reaction": "Ta(vinyl)F4 → TaF4 + vinyl", "what": "Loss of vinyl from tetrafluoro(vinyl)tantalum as a radical, in the gas", "ligands": {"vinyl": "vinyl"}, "about": "Each species is calculated as one uncharged molecule in vacuum, in its lowest form found, whatever its form in a real solid, liquid or vapour. Molecules are chosen to fill series, and some have never been made.", "series": ["Loss of X from TaF4X as a radical, in the gas"], "method": {"program": "The DFT code, in Gaussian basis sets, with all electrons and scalar relativity (X2C).", "structures": "Shapes, conformers and spins were searched with the learned potential OrbMol-v2. The lowest few of each spin were then relaxed in PBE0-D3(BJ), which also gave the harmonic vibrations. That used x2c-TZVPPall on C and H, and the energies' basis on other atoms.", "energies": "Single points on those structures, each with a search for lower electronic states, in x2c-TZVPPall (quadruple zeta from K on) with added diffuse functions, and with no counterpoise correction. Open shells are unrestricted, and so is a singlet where that lowers it. Each species has the spin that is lowest in ωB97M-V, which is the main method. ωB97M(2) is a double hybrid. Its second-order term can fail badly for a partly filled d shell, above all in the first row.", "CCSD(T)": "On restricted Hartree–Fock orbitals, in x2c-TZVPPall, plus MP2's change on going to x2c-QZVPPall with added diffuse functions. Hf to Hg instead have cc-pwCVTZ-PP and cc-pwCVQZ-PP, with core potentials. The valence is correlated, with any shells just under it, and the rest is frozen. It isn't extrapolated to a complete basis.", "thermal_terms": "An ideal gas at 1 bar, of rigid rotors with PBE0-D3(BJ)'s unscaled harmonic vibrations. The entropy of modes under about 100 cm⁻¹ is damped by Grimme's formula. Only one conformer counts, so entropies and free energies of floppy molecules are rough. All the methods share these terms, and the spin–orbit shift.", "charges_and_bond_orders": "Intrinsic charges and spin populations come from the DFT code's own form of intrinsic atomic orbitals, and bond orders are Wiberg–Mayer indices in similar orbitals.", "spin_orbit_coupling": "Its shift is that of self-consistent two-component PBE0, in a triple-zeta basis with spin–orbit core potentials on heavy atoms. A light degenerate radical has its first-order lowering instead, and a free F, Cl or Br atom has its hydride's shift plus that lowering (an atom's from the DFT code's built-in PBE atom)."}, "check_against_measurements": "This reaction counts as unchecked, as the check had too few cases like it. On 30 measured transition metals' bond enthalpies (nearly all to F, Cl or methyl, and none of them to Zr or Hf), ωB97M-V is off by a mean of 18 kJ/mol (4.8%), and passes the marks that were set beforehand.", "check_of_the_search": "Of 139 random reactions that were searched again, with 2.5 times the effort and other random starts, 0 of 263 species and 2 of 32 saddles came out over 4 kJ/mol lower. The largest fall in a barrier was 41 kJ/mol (13%). The reaction enthalpies moved by a mean of 0.1 kJ/mol (0.04%). That leaves out 1 whose repeat hadn't ended.", "products_less_reactants": {"enthalpy_at_298_K_kJ_per_mol": {"ωB97M-V": 323.0, "PBE0-D3(BJ)": 317.3, "r²SCAN-D4": 311.8, "ωB97M(2)": 332.1, "CCSD(T)": 327.5}, "agreement": "The 5 values agree on its sign. They span 20 kJ/mol, or 6% of ωB97M-V's.", "its_parts_kJ_per_mol": {"ωB97M-V electronic energy": 336.3, "spin–orbit shift": -0.7, "PBE0-D3(BJ) zero-point energy": -15.7, "heating to 298 K": 3.1}, "PBE0-D3(BJ)_entropy_at_298_K_J_per_mol_K": 176, "ωB97M-V_Gibbs_energy_at_1_bar_kJ_per_mol": {"298 K": 271, "500 K": 234, "700 K": 198}, "D3(BJ)_dispersion's_part_of_PBE0's_value_kJ_per_mol": 8.7}, "the_broken_bond_in_PBE0-D3(BJ)": {"ligand": "vinyl", "distances_Å": {"Ta–C": 2.114}, "bond_order": 0.92, "relaxed_force_constant_N_per_m": 255, "ligand's_intrinsic_charge_e": -0.23, "ligand's_Bader_charge_e": -0.36, "electronic_energy_to_part_the_unrelaxed_fragments_kJ_per_mol": 387, "their_relaxation_afterwards_kJ_per_mol": {"the rest": -38, "the ligand": -18}}, "ceilings_on_the_rate": {"method": "A rough ceiling, as no path was searched: the equilibrium constant, times the rate at which the two products would rejoin if every collision of hard spheres 5 Å across did so, and at most kT/h. A barrier to rejoining, a change of spin or the need to line up makes the real rate lower, perhaps by powers of ten. It's the forward rate alone, in the high-pressure limit, so a small molecule at a reactor's pressure can be far slower, and a surface far faster. The rates aren't checked against measurements, and an error of 10 kJ/mol changes one 8-fold at 300 °C. The methods share their entropies, whose error can be tenfold too, and isn't in the spread.", "200 °C": {"log10_of_the_rate_per_s": {"ωB97M-V": -16.5, "PBE0-D3(BJ)": -15.9, "r²SCAN-D4": -15.3, "ωB97M(2)": -17.5, "CCSD(T)": -17.0}, "spread_across_methods_in_powers_of_ten": 2.2, "in_ωB97M-V": {"set_by": "the products' parting", "ΔH_kJ_per_mol": 322, "log10_of_the_prefactor_of_exp(−ΔH/RT)_per_s": 19.0}}, "300 °C": {"log10_of_the_rate_per_s": {"ωB97M-V": -10.3, "PBE0-D3(BJ)": -9.8, "r²SCAN-D4": -9.3, "ωB97M(2)": -11.1, "CCSD(T)": -10.7}, "spread_across_methods_in_powers_of_ten": 1.8, "in_ωB97M-V": {"set_by": "the products' parting", "ΔH_kJ_per_mol": 321, "log10_of_the_prefactor_of_exp(−ΔH/RT)_per_s": 19.0}}, "400 °C": {"log10_of_the_rate_per_s": {"ωB97M-V": -6.0, "PBE0-D3(BJ)": -5.5, "r²SCAN-D4": -5.1, "ωB97M(2)": -6.7, "CCSD(T)": -6.3}, "spread_across_methods_in_powers_of_ten": 1.6, "in_ωB97M-V": {"set_by": "the products' parting", "ΔH_kJ_per_mol": 320, "log10_of_the_prefactor_of_exp(−ΔH/RT)_per_s": 18.9}}}, "species": [{"species": "Ta(vinyl)F4", "name": "tetrafluoro(vinyl)tantalum", "formula": "C2H3F4Ta", "spin": "singlet", "starts_relaxed": {"by the learned potential": 32, "by DFT, until clearly higher": 1}, "in_PBE0-D3(BJ)": {"bonds_to_the_centre": [{"ligand": "vinyl", "count": 1, "distances_Å": {"Ta–C": 2.114}, "bond_order": 0.92, "relaxed_force_constant_N_per_m": 255, "ligand's_intrinsic_charge_e": -0.23}, {"ligand": "F", "count": 2, "distances_Å": {"Ta–F": 1.85}, "bond_order": 0.85, "relaxed_force_constant_N_per_m": 472, "ligand's_intrinsic_charge_e": -0.45}, {"ligand": "F", "count": 2, "distances_Å": {"Ta–F": 1.877}, "bond_order": 0.8, "relaxed_force_constant_N_per_m": 434, "ligand's_intrinsic_charge_e": -0.48}], "angles_degrees": {"C–Ta–F": [87, 88, 116], "F–Ta–F": [91, 128, 175]}, "centre's_charge_e": {"intrinsic": 2.08, "Bader": 3.03}, "dipole_moment_D": 2.08, "highest_filled_level_eV": -8.94, "orbital_gap_eV": 6.51, "zero_point_energy_kJ_per_mol": 133.6, "entropy_at_298_K_J_per_mol_K": 398, "strongest_harmonic_infrared_bands_[cm⁻¹,km/mol]": [[552, 51], [651, 273], [700, 184], [717, 62], [1042, 33]], "atoms_Å": "Ta 0.000 0.000 0.000; C -2.093 -1.940 1.132; C -1.900 -0.787 0.489; H -3.092 -2.302 1.362; H -1.267 -2.565 1.453; H -2.770 -0.203 0.191; F 0.682 -0.489 -1.649; F 0.770 -1.512 0.802; F 0.773 1.105 1.267; F -0.905 1.453 -0.765"}}, {"species": "TaF4", "name": "tantalum tetrafluoride", "formula": "F4Ta", "spin": "doublet", "⟨S²⟩_in_ωB97M-V": 0.751, "starts_relaxed": {"by the learned potential": 16, "by DFT, until clearly higher": 5}, "in_PBE0-D3(BJ)": {"bonds_to_the_centre": [{"ligand": "F", "count": 4, "distances_Å": {"Ta–F": 1.857}, "bond_order": 0.85, "relaxed_force_constant_N_per_m": 473, "ligand's_intrinsic_charge_e": -0.47}], "angles_degrees": {"F–Ta–F": [97, 140]}, "centre's_charge_e": {"intrinsic": 1.87, "Bader": 2.7}, "centre's_intrinsic_spin_population": 0.96, "dipole_moment_D": 0.0, "highest_filled_level_eV": -6.6, "orbital_gap_eV": 3.92, "zero_point_energy_kJ_per_mol": 21.7, "entropy_at_298_K_J_per_mol_K": 340, "strongest_harmonic_infrared_bands_[cm⁻¹,km/mol]": [[161, 44], [672, 56], [682, 401]], "atoms_Å": "Ta 0.000 0.000 0.000; F 0.083 1.720 -0.693; F -1.391 0.309 1.191; F 1.829 -0.321 0.011; F -0.521 -1.708 -0.510"}}, {"species": "vinyl", "name": "vinyl radical", "formula": "C2H3", "smiles": "[CH]=C", "spin": "doublet", "⟨S²⟩_in_ωB97M-V": 0.762}], "run_times": ["search over shapes, conformers and spins, with the learned potential OrbMol-v2, 3 runs (5 to 10 atoms): 14 to 79 s each on 4 vCPUs (AMD EPYC).", "PBE0-D3(BJ) relaxations and vibrations, in the DFT code (10 atoms): 152 s on 8 vCPUs (AMD EPYC).", "single points in four functionals, with PBE0's charges and bond orders, in the DFT code (10 atoms): 117 s on 8 vCPUs (AMD EPYC).", "PBE0-D3(BJ) relaxations and vibrations, in the DFT code, 2 runs (5 atoms): 19 to 732 s each on 4 vCPUs (AMD EPYC).", "single points in four functionals, with PBE0's charges and bond orders, in the DFT code, 2 runs (5 atoms): 16 to 60 s each on 4 vCPUs (AMD EPYC).", "PBE0 single points without and with spin–orbit coupling, in the DFT code, 3 runs (5 to 10 atoms): 5 to 18 s each on 4 vCPUs (AMD EPYC).", "CCSD(T) in a triple-zeta basis, and MP2 in a quadruple-zeta one, in the DFT code (10 atoms): 140 s on 16 vCPUs (AMD EPYC).", "CCSD(T) in a triple-zeta basis, and MP2 in a quadruple-zeta one, in the DFT code (5 atoms): 168 s on 8 vCPUs (AMD EPYC).", "CCSD(T) in a triple-zeta basis, and MP2 in a quadruple-zeta one, in the DFT code (5 atoms): 8 s on 4 vCPUs (AMD EPYC).", "PBE0-D3(BJ) single points of the two unrelaxed fragments, in the DFT code (5 atoms): 13 s on 4 vCPUs (AMD EPYC)."]}